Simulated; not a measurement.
{"formula": "Ca3GeSe4", "space_group": "Pmm2", "property": "Raman spectrum", "method": {"name": "harmonic modes at Γ, from force constants by displacements in r²SCAN+rVV10, and Born charges and Raman tensors by perturbation theory in r²SCAN, with Placzek's formula for a powder's areas at 532 nm and 300 K, off resonance", "program": "The DFT code, with our own scripts for the modes, their symmetries and their areas", "known_error": "In our tests on 40 insulators, half of 110 measured Raman lines were met within 1.4%, and nine in ten within 7%; the line of largest area was the one that is measured strongest in 8 of 10 crystals (whose spectra we took from memory), and no efficiency was set against a measured one."}, "notes": ["Strongest means of largest area. Widths aren't calculated, and a narrow line may stand taller.", "Only a few kinds of bond are examined in naming a mode's motion, so it may also stretch others.", "Stability away from Γ wasn't calculated.", "The remaining notes are on the crystal's structure and ground state.", "The gap in r²SCAN+rVV10 is typically 20 to 30% too narrow, by our tests."], "caution": "Some of these results are doubtful; see the notes after them.", "values": {"lines_allowed_by_symmetry": 21, "strongest_line_cm-1": 62, "strongest_line_percent_of_area": 60, "strongest_line_efficiency_1e-9_per_cm_per_sr": 69000, "total_efficiency_1e-9_per_cm_per_sr": 110000, "lines": [{"frequency_cm-1": 53, "symmetry": "A1", "area_percent_of_strongest": "<1", "kinetic_energy_and_motion": "Se 62%, Ge 26%"}, {"frequency_cm-1": 54, "symmetry": "B1", "area_percent_of_strongest": 5, "kinetic_energy_and_motion": "Se 77%"}, {"frequency_cm-1": 58, "symmetry": "B2", "area_percent_of_strongest": "<1", "kinetic_energy_and_motion": "Se 67%, Ca 32%"}, {"frequency_cm-1": 59, "symmetry": "A2", "area_percent_of_strongest": "<1", "kinetic_energy_and_motion": "Se 68%, Ca 32%"}, {"frequency_cm-1": 62, "symmetry": "B1", "area_percent_of_strongest": 100, "kinetic_energy_and_motion": "Ge 74%, Se 25%; stretches Ge–Se"}, {"frequency_cm-1": 63, "symmetry": "B2", "area_percent_of_strongest": 29, "kinetic_energy_and_motion": "Ge 63%, Se 36%; stretches Ge–Se"}, {"frequency_cm-1": 77, "symmetry": "B1", "area_percent_of_strongest": 3, "kinetic_energy_and_motion": "Se 71%, Ca 29%"}, {"frequency_cm-1": 79, "symmetry": "A1", "area_percent_of_strongest": 1, "kinetic_energy_and_motion": "Se 69%, Ca 30%"}, {"frequency_cm-1": 118, "symmetry": "B2", "area_percent_of_strongest": 3, "kinetic_energy_and_motion": "Se 74%, Ca 20%"}, {"frequency_cm-1": 131, "symmetry": "A1", "area_percent_of_strongest": "<1", "kinetic_energy_and_motion": "Se 86%"}, {"frequency_cm-1": 151, "symmetry": "B2", "area_percent_of_strongest": 4, "kinetic_energy_and_motion": "Se 69%, Ca 28%"}, {"frequency_cm-1": 157, "symmetry": "A1", "area_percent_of_strongest": 18, "kinetic_energy_and_motion": "Ge 55%, Se 45%; stretches Ge–Se"}, {"frequency_cm-1": 192, "symmetry": "B2", "area_percent_of_strongest": "<1", "kinetic_energy_and_motion": "Ca 63%, Se 27%"}, {"frequency_cm-1": 196, "symmetry": "B1", "area_percent_of_strongest": "<1", "kinetic_energy_and_motion": "Ca 66%, Se 34%"}, {"frequency_cm-1": 198, "symmetry": "A1", "area_percent_of_strongest": "<1", "kinetic_energy_and_motion": "Ca 66%, Se 34%"}, {"frequency_cm-1": 198, "symmetry": "A2", "area_percent_of_strongest": "<1", "kinetic_energy_and_motion": "Ca 68%, Se 32%"}, {"frequency_cm-1": 199, "symmetry": "B2", "area_percent_of_strongest": "<1", "kinetic_energy_and_motion": "Ca 68%, Se 32%"}, {"frequency_cm-1": 200, "symmetry": "B1", "area_percent_of_strongest": "<1", "kinetic_energy_and_motion": "Ca 69%, Se 31%"}, {"frequency_cm-1": 202, "symmetry": "A1", "area_percent_of_strongest": "<1", "kinetic_energy_and_motion": "Ca 69%, Se 31%"}, {"frequency_cm-1": 212, "symmetry": "B2", "area_percent_of_strongest": "<1", "kinetic_energy_and_motion": "Ca 64%, Se 33%"}, {"frequency_cm-1": 214, "symmetry": "A1", "area_percent_of_strongest": "<1", "kinetic_energy_and_motion": "Ca 88%"}], "optical_modes_by_where_symmetry_allows_them": {"Raman": "2A2", "Raman and infrared": "7A1 + 5B1 + 7B2"}, "mean_electronic_permittivity": 7.78}, "structure": {"cell": {"a": 4.109, "b": 11.747, "c": 4.18}, "sites": [["Ca", "1a", 0, 0, 0], ["Ca", "2h", 0.5, 0.2519, 0.4945], ["Ge", "1b", 0, 0.5, 0.0365], ["Se", "1c", 0.5, 0, 0.4998], ["Se", "1d", 0.5, 0.5, 0.4382], ["Se", "2g", 0, 0.2538, 0.9961]], "relaxed_in": "r²SCAN+rVV10", "starting_structure": "a calculated one from the Open Quantum Materials Database"}, "ground_state": {"method": "r²SCAN+rVV10", "program": "dft", "energy_above_hull_meV_per_atom": 36, "magnetic_order": "none"}, "notes_on_the_results": {"notes": ["A spectrum might not resolve the strongest and the line at 63.3 cm⁻¹. As one line, they would have an efficiency of 89003 × 10⁻⁹ per cm and steradian, but only vibrations that symmetry makes equal count as one line here.", "In the vibration at 62 cm⁻¹, with the largest move of an atom taken as 0.1 Å, the first-order changes of length include −0.12 to +0.12 Å for Ge–Se (2.65 to 2.90 Å long, and changing most at 2.65).", "For the three strongest lines, the sites with at least 15% of the kinetic energy are: Ge (74%) and Se2 (24%) in the B1 line at 62 cm⁻¹; Ge (63%) and Se3 (20%) in the B2 line at 63 cm⁻¹; Ge (55%) and Se2 (40%) in the A1 line at 157 cm⁻¹. An element's sites are numbered in the structure's order.", "With a least direct gap of only 1.26 eV in r²SCAN+rVV10, the Raman strengths are rough, and in our test a gap of 1.2 eV gave ZnO the wrong strongest line. They grow fast as a gap narrows, so any error in the gap shows in them, and a laser of 2.33 eV that is near the real gap, or above it, gives other strengths, by resonance.", "Polar modes are given at their transverse frequencies, with only the Raman area that is scattered within about 15 cm⁻¹ of those. Their longitudinal and oblique waves scatter at other frequencies, up to 256 cm⁻¹, and are left out of the lines, the total and the shares.", "The remaining notes are on the crystal's structure and ground state.", "The crystal's relaxation began in space group Pm with 8 atoms in the primitive cell, and ended within 0.03 Å of the higher symmetry of space group Pmm2."]}, "run_times": {"this_property": ["r²SCAN+rVV10 finite-difference Γ-point phonons with their ground state (8 atoms, 120 k-points): 1.9 min on 16 vCPUs (Intel Xeon).", "r²SCAN DFPT permittivity and Born charges with their ground state (8 atoms, 120 k-points, 200-point k-mesh for the density and further k-points of its own for the field's response): 50 s on 16 vCPUs (AMD EPYC).", "r²SCAN DFPT Raman tensors and χ⁽²⁾ with their ground state (8 atoms, 72 k-points, 1,800-point k-mesh for the density and further k-points of its own for the field's response): 10 min on 16 vCPUs (AMD EPYC).", "Together these used 3.4 vCPU-hours."]}}